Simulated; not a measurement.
{"formula": "Ba2Sr2P2O", "space_group": "I4/mmm", "property": "infrared spectrum", "method": {"name": "r²SCAN+rVV10, from the harmonic vibrations at Γ and the Born charges, with the response to a field in r²SCAN", "program": "dft", "known_error": "In our tests of r²SCAN on 200 measured infrared and Raman lines of 41 crystals, half of the frequencies were within 1.6% and nine in ten within 7%, soft ones worst, but no intensity was compared with a measurement."}, "notes": ["By symmetry, the optical modes are 2A1g + 2Eg, seen in Raman spectra alone; 3A2u + 4Eu, seen in infrared spectra alone; and B2u, seen in neither.", "Only a few kinds of bond are examined in naming a mode's motion, so it may also stretch others.", "The lines are at their harmonic, transverse frequencies. Stability away from Γ wasn't calculated. Intensities are areas, averaged over directions and for a mole of the formula as it's written. A relative one has the largest as 100, and is null where symmetry forbids the line. Brackets give the direction of the field that is absorbed. Only the main shares of the kinetic energy are given."], "caution": "The crystal's structure or ground state is in some doubt; see the notes after the results.", "structure": {"cell": {"a": 4.855, "c": 16.71}, "sites": [["Ba", "4e", 0, 0, 0.1734], ["Sr", "4c", 0, 0.5, 0], ["P", "4e", 0, 0, 0.3697], ["O", "2a", 0, 0, 0]], "relaxed_in": "r²SCAN+rVV10", "starting_structure": "a calculated one, made by putting other elements into a structure from the Materials Project or the Crystallography Open Database and relaxing it with the learned potential PET-OMat"}, "values": {"infrared_active_lines": 7, "strongest_line_cm-1": 129, "its_intensity_km_per_mol": 1963, "total_intensity_km_per_mol": 4658, "highest_polar_longitudinal_frequency_cm-1": 387, "lines": [{"frequency_cm-1": 57, "symmetry": "Eu (⊥ c)", "relative_intensity": 10, "raman_active": false, "kinetic_energy": "Ba 46%, Sr 45%"}, {"frequency_cm-1": 69, "symmetry": "Eg", "relative_intensity": null, "raman_active": true, "kinetic_energy": "Ba 99%"}, {"frequency_cm-1": 75, "symmetry": "B2u", "relative_intensity": null, "raman_active": false, "kinetic_energy": "Sr 100%"}, {"frequency_cm-1": 94, "symmetry": "A2u (∥ c)", "relative_intensity": 25, "raman_active": false, "kinetic_energy": "Ba 38%, O 37%, Sr 18%"}, {"frequency_cm-1": 104, "symmetry": "A1g", "relative_intensity": null, "raman_active": true, "kinetic_energy": "Ba 100%"}, {"frequency_cm-1": 129, "symmetry": "Eu (⊥ c)", "relative_intensity": 100, "raman_active": false, "kinetic_energy": "P 69%, Sr 29%"}, {"frequency_cm-1": 140, "symmetry": "Eg", "relative_intensity": null, "raman_active": true, "kinetic_energy": "P 99%"}, {"frequency_cm-1": 165, "symmetry": "Eu (⊥ c)", "relative_intensity": 1, "raman_active": false, "kinetic_energy": "Sr 81%"}, {"frequency_cm-1": 170, "symmetry": "A2u (∥ c)", "relative_intensity": 46, "raman_active": false, "kinetic_energy": "P 54%, Sr 40%"}, {"frequency_cm-1": 220, "symmetry": "A2u (∥ c)", "relative_intensity": 0, "raman_active": false, "kinetic_energy": "O 55%, P 27%"}, {"frequency_cm-1": 236, "symmetry": "A1g", "relative_intensity": null, "raman_active": true, "kinetic_energy": "P 100%"}, {"frequency_cm-1": 351, "symmetry": "Eu (⊥ c)", "relative_intensity": 54, "raman_active": false, "kinetic_energy": "O 88%", "motion": "stretches Sr–O"}]}, "ground_state": {"method": "r²SCAN+rVV10", "program": "dft", "energy_above_hull_meV_per_atom": 0, "magnetic_order": "none"}, "notes_on_the_results": {"notes": ["The Born charges, as means over directions and each element's atoms, are 2.60 for Ba, 2.40 for Sr, −3.47 for P and −3.05 for O.", "The remaining notes are on the crystal's structure and ground state.", "At its size, the gap in r²SCAN+rVV10 is typically 20 to 40% too narrow, by our tests, and can be under half the real one."]}, "run_times": {"this_property": ["r²SCAN+rVV10 finite-difference Γ-point phonons with their ground state (7 atoms, 147 k-points): 38 s on 16 vCPUs (Intel Xeon).", "r²SCAN DFPT permittivity and Born charges with their ground state (7 atoms, 147 k-points, 588-point k-mesh for the density and further k-points of its own for the field's response): 28 s on 16 vCPUs (AMD EPYC).", "Together these used 18 vCPU-minutes."]}}